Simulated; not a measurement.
{"formula": "HfAl4C4", "space_group": "P-3m1", "property": "vacancy", "of": {"defect": "C vacancy", "site": ["C", "2d", "1/3", "2/3", 0.6328], "charge": 0}, "method": {"name": "r²SCAN supercell, relaxed in a fixed cell", "program": "dft", "known_error": "In 25 pure metals the vacancy's energy was 0.3 eV from the measured one on average and up to 1.1 eV off; no alloy or metallic compound was checked, and of magnetic compounds only two oxides, whose O vacancies were 0.3 and 0.9 eV too high."}, "notes": ["It is in a supercell of 126 atoms that repeats every 8.8 Å.", "Its cell was run without spin, so no moment was looked for.", "An element's sites are numbered in the order in which the structure lists them.", "The values leave out spin–orbit coupling."], "caution": "Some of these results are doubtful; see the notes after them.", "values": {"formation_energy_with_its_atom_put_in_its_element_eV": 0.56, "the_same_with_no_atom_moved_eV": 1.88, "element_as": "graphite (space group P6_3/mmc)", "change_of_net_moment_muB": null}, "structure": {"cell": {"a": 3.326, "c": 21.924}, "sites": [["Hf", "2d", "1/3", "2/3", 0.0608], ["Al", "2c", 0, 0, 0.165], ["Al", "2c", 0, 0, 0.3514], ["Al", "2d", "1/3", "2/3", 0.5454], ["Al", "2d", "1/3", "2/3", 0.7322], ["C", "1a", 0, 0, 0], ["C", "1b", 0, 0, 0.5], ["C", "2c", 0, 0, 0.2531], ["C", "2d", "1/3", "2/3", 0.6328], ["C", "2d", "1/3", "2/3", 0.8768]], "relaxed_in": "r²SCAN", "starting_structure": "a calculated one from the Materials Cloud three-dimensional crystals database, as copied in the data set Massive Atomic Diversity"}, "ground_state": {"method": "r²SCAN", "program": "dft", "energy_above_hull_meV_per_atom": 12, "magnetic_order": "none"}, "notes_on_the_results": {"notes": ["Of the sites that DFT relaxed, the cheapest is C4.", "Relaxing moves the nearest atoms: 5 Al by 0.01 to 0.49 Å outwards. The only distance that shortens by 0.4 Å or more, to under 3.6 Å, is Al–C, from 3.17 to 2.52 Å.", "A learned potential (PET-OMat) gave DFT its first guesses, and found no other low minimum by pushing the atoms around this vacancy. From the undistorted crystal, DFT reached the same energy. Also relaxed: C3, 0.04 eV higher (its largest move is Al's 0.32 Å); C5, 0.51 eV higher (its largest move is Al's 0.16 Å); C1, 0.80 eV higher (its largest move is Hf's 0.12 Å). A further site was relaxed only with that potential, which puts C2 higher, though it can misrank them.", "The crystal lies above a mixture that has elemental C, so C's chemical potential in it may be above the element's, which would raise the energy by as much."]}, "run_times": {"this_property": ["Choice of a supercell: 2 s on 16 vCPUs (AMD EPYC).", "The learned potential PET-OMat, relaxations of a supercell with a vacancy (125 atoms, 5 defect positions): 79 s on 16 vCPUs (AMD EPYC).", "r²SCAN relaxation in a fixed cell, 7 runs (12 k-points): from 52 s (125 atoms, 4 steps) to 1.8 min (125 atoms, 7 steps) on 16 vCPUs, summing to 10 min.", "r²SCAN single point, 7 runs: from 37 s (125 atoms, 12 k-points) to 6.6 min (125 atoms, 112 k-points) on 16 vCPUs (AMD EPYC), summing to 17 min.", "r²SCAN single point (18 atoms, 84 k-points): 21 s on 4 vCPUs (AMD EPYC).", "Together these used 7.6 vCPU-hours.", "Its runs, timed or not, include those on the perfect crystal, but not any shared ones behind its element's energy."]}}